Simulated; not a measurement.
{"formula": "Ba3Np2O7", "space_group": "I4/mmm", "property": "band gap", "method": {"name": "HSE06, without phonons or spin–orbit coupling", "program": "dft", "known_error": "We have no test on such magnets, and in our tests on four magnetic dioxides of actinides HSE06 missed the measured gap by 0.3 eV on average."}, "notes": ["Whether the gap is direct is judged in the zone of the magnetic cell, which is twice as large as the crystal's primitive cell and folds its bands.", "Spin–orbit coupling, which is left out, splits a partly filled f shell, and may change this gap markedly.", "The remaining notes are on the crystal's structure and ground state.", "A partly filled 5f shell has several states in r²SCAN, and a calculation can end in one that is up to 0.1 eV per atom above the lowest, with another gap and another ranking of the magnetic orders.", "The ground state's moments on neptunium are the spins alone, without the orbital moments that spin–orbit coupling brings. The real moments on neptunium, and their order, may be quite different, or they may vanish.", "r²SCAN puts the filled 5f levels of neptunium too high and the empty ones too low, so the real gap may be much wider than r²SCAN's, as it was by 1.5 to 2 eV in our tests of three dioxides.", "r²SCAN can choose the wrong magnetic order, or give one to a crystal that really has none."], "caution": "The crystal's structure or ground state is in some doubt; see the notes after the results.", "structure": {"cell": {"a": 4.441, "c": 22.263}, "sites": [["Ba", "2a", 0, 0, 0], ["Ba", "4e", 0, 0, 0.1871], ["Np", "4e", 0, 0, 0.4001], ["O", "2b", 0, 0, 0.5], ["O", "4e", 0, 0, 0.3002], ["O", "8g", 0, 0.5, 0.098]], "relaxed_in": "r²SCAN", "starting_structure": "a calculated one from the Alexandria database"}, "values": {"band_gap_eV": 2.96, "gap_type": "indirect", "least_direct_gap_eV": 3.0, "band_gap_with_spin_orbit_eV": null}, "ground_state": {"method": "r²SCAN", "program": "dft", "energy_above_hull_meV_per_atom": 24, "band_gap_eV": 1.23, "band_gap_with_spin_orbit_eV": 1.05, "magnetic_order": "antiferromagnetic", "kind_of_order_is_decided_in_this_method": false}, "notes_on_the_results": {"notes": ["HSE06 with spin–orbit coupling isn't set up here for magnets. The change that the coupling makes in r²SCAN would leave a gap of 2.78 eV, but what it does to this partly filled shell there needn't hold in HSE06.", "The remaining notes are on the crystal's structure and ground state.", "The magnetic order is undecided, since the states that were compared may fill their orbitals differently."]}, "run_times": {"this_property": ["HSE06 single point with band energies (24 atoms, 25 k-points, bands at 8 k-points, spin-polarised): 40 min on 16 vCPUs (AMD EPYC).", "HSE06 single point with band energies (24 atoms, 25 k-points, bands at 8 k-points, spin-polarised): 5.7 min on 32 vCPUs (AMD EPYC).", "PBEsol+U single point, 2 runs (24 atoms, 10 k-points, spin-polarised): 10 to 35 s each on 4 vCPUs.", "PBEsol+U single point (24 atoms, 10 k-points, spin-polarised): 61 s on 16 vCPUs (AMD EPYC).", "PBEsol+U search for the lowest filling of the orbitals (24 atoms, 10 k-points, spin-polarised, light settings): 2.4 min on 4 vCPUs (AMD EPYC).", "Together these used 14 vCPU-hours."]}}